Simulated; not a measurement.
{"formula": "LiFePO4", "space_group": "Pnma", "property": "the gap and the moments in a hybrid functional", "method": {"name": "a hybrid functional, starting from the crystal as relaxed in r²SCAN+U (U = 2.5 eV on Fe)", "program": "dft", "settings": {"hybrid": "PBE0"}, "run_in": "PBE0", "as_run": ["The DFT code calculated the crystal as relaxed in r²SCAN+U, with no atom moved and in its magnetic order, in PBE0, which has 25% exact exchange at every range, with the rest of exchange and correlation from PBE."], "in_general": "Bands and any moments are made self-consistent in the hybrid from the ground state's magnetic order, with atoms held and without spin–orbit coupling. The less a crystal screens, the more exact exchange it needs. In our tests against 125 nonmagnetic solids' measured gaps, HSE06 was mostly nearer where PBE0 gave under 5 eV, which averaged 0.5 too wide. PBE0 was nearer above. Beyond 6.5 eV both fell short. The DFT code gives the levels and the moments, and our own scripts find the band edges among them."}, "notes": ["The DFT code calculated the crystal as relaxed in r²SCAN+U, with no atom moved and in its magnetic order, in PBE0, which has 25% exact exchange at every range, with the rest of exchange and correlation from PBE."], "structure": {"cell": {"a": 10.317, "b": 6.009, "c": 4.688}, "sites": [["Li", "4a", 0, 0, 0], ["Fe", "4c", 0.2186, 0.25, 0.4716], ["P", "4c", 0.4063, 0.25, 0.9169], ["O", "4c", 0.044, 0.25, 0.7102], ["O", "4c", 0.4051, 0.25, 0.2419], ["O", "8d", 0.1651, 0.5462, 0.2843]], "relaxed_in": "r²SCAN+U (U = 2.5 eV on Fe)", "starting_structure": "a measured one from the Crystallography Open Database"}, "values": {"band_gap_by_PBE0_in_eV": 4.94}, "notes_on_the_results": {"notes": ["Band gap (PBE0): 4.94 eV, indirect, from the zone-boundary point k = (0, 0.5, 0.5) to Γ. The least direct gap is 4.98 eV, at Γ. r²SCAN+U's own gap is 3.43 eV, and its least direct gap is 3.46 eV. Here k is in the reciprocal axes of the conventional cell.", "Moments in PBE0: Fe 3.46 (3.46 before) μB, with a net moment of 0.00 μB per formula unit."]}, "run_times": {"this_calculation": ["PBE0 single point with band energies (28 atoms, 16 k-points, bands at 4 k-points, spin-polarised): 5.2 min on 16 vCPUs (Intel Xeon)."]}}